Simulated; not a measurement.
{"formula": "Ca2CdBiSb", "space_group": "Cmc2_1", "property": "band gap", "method": {"name": "HSE06, without phonons or spin–orbit coupling, but for the values that name the coupling", "program": "dft", "known_error": "In our tests on 56 compounds of Tl, Pb or Bi, HSE06 without spin–orbit coupling missed the measured gap by 0.5 eV on average, and was usually too wide."}, "notes": ["The change that spin–orbit coupling makes to the gap is from HSE06 made self-consistent with it.", "The gap with the coupling is the one to compare with measurement.", "In our tests on 16 gaps under 4 eV, HSE06 with the coupling was 0.2 eV narrower than measured on average, and it can be 1 eV narrower in an ionic crystal.", "Coordinates of k are in the reciprocal axes of the conventional cell."], "caution": "Some of these results are doubtful; see the notes after them.", "structure": {"cell": {"a": 4.665, "b": 17.66, "c": 7.269}, "sites": [["Ca", "4a", 0, 0.0205, 0], ["Ca", "4a", 0, 0.1947, 0.3045], ["Cd", "4a", 0, 0.4025, 0.1709], ["Bi", "4a", 0, 0.1799, 0.7941], ["Sb", "4a", 0, 0.4335, 0.7787]], "relaxed_in": "r²SCAN+rVV10", "starting_structure": "a calculated one from the Open Quantum Materials Database"}, "values": {"band_gap_eV": 0.57, "gap_type": "indirect", "valence_top_at": "Γ", "conduction_bottom_at": "zone-boundary point k = (0, 1, 0)", "least_direct_gap_eV": 0.64, "least_direct_gap_at": "Γ", "band_gap_with_spin_orbit_eV": 0.15, "least_direct_gap_with_spin_orbit_eV": 0.23}, "ground_state": {"method": "r²SCAN+rVV10", "program": "dft", "energy_above_hull_meV_per_atom": 0, "band_gap_eV": 0.4, "band_gap_with_spin_orbit_eV": 0.0, "magnetic_order": "none"}, "notes_on_the_results": {"notes": ["In so narrow a gap the coupling may have inverted the bands, which this calculation doesn't check."]}, "run_times": {"this_property": ["HSE06 single point with band energies, 2 runs (10 atoms): 25 s (48 k-points, bands at 1 k-point) and 40 s (36 k-points, bands at 2 k-points) on 16 vCPUs (Intel Xeon).", "HSE06+SOC single point with band energies, 4 runs (10 atoms, 36 k-points): from 2.7 min (bands at 10 k-points) to 5.9 min (bands at 9 k-points) on 32 vCPUs, summing to 17 min.", "Together these used 9.4 vCPU-hours."]}}